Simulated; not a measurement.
{"formula": "Sr2PdO4", "space_group": "Pbam", "property": "large polarons", "method": {"name": "r²SCAN, by Fröhlich's model and Feynman's solution of it, from the band masses, the Born charges and the vibrations at Γ", "program": "dft", "known_error": "In our tests on six simple semiconductors and halides, the electrons' coupling lay within 20% of the value that follows from measurements in five (listed by Devreese, arXiv:cond-mat/0004497) and was half of it in CuCl (whose measured phonon we took from memory), and holes, edges of d or f bands and compounds of Pb, Bi or Po weren't tested."}, "notes": ["Masses are in electron masses, at the polar phonons' energy from each band edge, and α is the Fröhlich coupling. The model leaves out short-range forces, which can trap a carrier whatever its α.", "Here k is in the reciprocal vectors of the cell that is given."], "caution": "Some of these results are doubtful; see the notes after them.", "values": {"electron_frohlich_coupling": 2.38, "electron_polaron_binding_meV": 124, "electron_polaron_mass_m_e": 4.0, "hole_frohlich_coupling": 2.24, "hole_polaron_binding_meV": 118, "hole_polaron_mass_m_e": 3.0, "mean_longitudinal_polar_phonon_meV": 51}, "structure": {"cell": {"a": 6.094, "b": 9.835, "c": 3.312}, "sites": [["Sr", "4g", 0.0792, 0.3188, 0], ["Pd", "2b", 0, 0, 0.5], ["O", "4g", 0.1968, 0.0504, 0], ["O", "4h", 0.1292, 0.8112, 0.5]], "relaxed_in": "r²SCAN", "starting_structure": "a calculated one from the Open Quantum Materials Database"}, "ground_state": {"method": "r²SCAN", "program": "dft", "energy_above_hull_meV_per_atom": 80, "magnetic_order": "none"}, "notes_on_the_results": {"notes": ["ε∞ is 5.76 and ε₀ is 13.1, and 1/ε∞ − 1/ε₀, as a mean over directions, is 0.0993. The longitudinal polar modes that screen most lie between 23 and 72 meV. One mean stands for them only roughly.", "Electrons, at a point near k = (0.5, 0, 0.33): the conductivity mass is 2.4, and α uses ⟨√m⟩² = 1.9, over 2 bands. Summed over the polar modes, α is 2.38, and with a mean phonon of 50 meV the length √(ħ/2mω) is 6.3 Å. The polaron is bound by 124 meV, and its mass is 4.0. With the band's anisotropy, the coupling adds to the polaron's mass, to first order, as α = 2.65 would in a round band. The bands' mixing, which is left out, would make the polaron heavier. By direction and band, the masses run from about 0.91 to 5.6 or more, so one mass stands for them only roughly.", "Holes, at Γ: the conductivity mass is 1.9, and α uses ⟨√m⟩² = 1.8. Summed over the polar modes, α is 2.24, and with a mean phonon of 51 meV the length √(ħ/2mω) is 6.4 Å. The polaron is bound by 118 meV, and its mass is 3.0. Another valley at the zone-boundary point k = (0, 0, 0.5), 0.06 eV further from the gap, is left out.", "Each band within 0.12 eV of an edge is calculated out to 0.4 Å⁻¹ from it, and interpolated smoothly between the calculated directions. The conductivity mass is from the carriers' mean squared speed in those bands, by Boltzmann's weights. Their kT is set to two fifths of the phonons' energy, so that a parabolic band's current would be carried at that energy.", "For the coupling and the range of masses, a band is taken as a parabola in each direction, which understates α and the polaron's mass where it flattens further out. Where it doesn't reach the phonons' energy, the parabola is fitted where it comes nearest to that, and is rough. In the coupling, a split-off band counts by its Boltzmann factor at 300 K, or is left out if it's over 0.04 eV away and flat in some direction. A polaron's mass is the conductivity mass times the factor that Feynman's whole solution gives for the ellipsoid that best fits its band.", "With so narrow a calculated gap, ε∞ and a light band's mass can be far off, and the polarons' values with them.", "The remaining notes are on the crystal's structure and ground state.", "In our tests on compounds of Rh, Ir, Pd, Pt or Au with oxygen or a halogen, so narrow a gap in r²SCAN was typically 45 to 65% narrower than HSE06's, which may itself be too wide."]}, "run_times": {"this_property": ["r²SCAN DFPT Γ-point phonons, permittivity and Born charges with their ground state (14 atoms, 112 k-points, further k-points of its own for the field's response): 3.0 min on 16 vCPUs (Intel Xeon).", "r²SCAN single point with band energies (14 atoms, 112 k-points, bands at 106 k-points): 15 s on 16 vCPUs (Intel Xeon).", "r²SCAN single point with band energies, 4 runs (14 atoms, 112 k-points): from 15 s (bands at 1 k-point) to 27 s (bands at 56 k-points) on 4 vCPUs (Intel Xeon), summing to 76 s.", "Together these used 57 vCPU-minutes."]}}